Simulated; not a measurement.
{"formula": "ZnGa2Se4", "space_group": "I-4", "property": "relaxed structure and ground state", "method": {"name": "r²SCANh", "program": "dft", "in_general": "The crystal is relaxed with density functional theory in a plane-wave PAW code, using r²SCANh, a hybrid of r²SCAN with a tenth of exact exchange, with spin. DFT starts from a learned potential's guess (PET-MAD or PET-OMat) where that lies near the starting structure, and from the starting structure too where the guess goes far. A few collinear magnetic orders are tried wherever a moment survives, and the relaxation keeps the starting symmetry unless such an order lowers it. All this is at 0 K, for perfectly ordered crystals, without zero-point energy, spin–orbit coupling, a Hubbard U or long-range dispersion forces. Here r²SCAN relaxes each crystal first and searches its magnetic orders. r²SCANh then relaxes it again on a coarser k-mesh, and its energy is corrected to the usual mesh by the change that r²SCAN shows between the two. That leaves an error of about 2 meV per atom in an insulator, and up to 20 in a metal. Where both functionals give a crystal no moments and a gap of over 0.15 eV, and r²SCAN shows that the coarser mesh displaces its structure, that is corrected in the same way."}, "values": {"volume_Å3_per_atom": 24.13, "density_g_per_cm3": 5.12, "formation_energy_eV_per_atom": -0.813, "band_gap_eV": 2.63, "least_direct_gap_eV": 2.63, "magnetic_order": "none"}, "structure": {"cell": {"a": 5.564, "c": 10.912}, "sites": [["Zn", "2a", 0, 0, 0], ["Ga", "2b", 0, 0, 0.5], ["Ga", "2c", 0, 0.5, 0.25], ["Se", "8g", 0.2367, 0.2558, 0.632]], "relaxed_in": "r²SCANh", "starting_structure": "a calculated one from the Materials Project", "before_relaxation": {"space_group": "I-4", "cell": {"a": 5.561, "c": 10.953}, "sites": [["Zn", "2a", 0, 0, 0], ["Ga", "2b", 0, 0, 0.5], ["Ga", "2c", 0, 0.5, 0.25], ["Se", "8g", 0.2357, 0.2572, 0.6322]]}}, "notes_on_the_results": {"notes": ["Relaxed ZnGa₂Se₄: space group I-4, 7 atoms in the primitive cell, 24.13 Å³ per atom, 5.12 g/cm³", "Neighbours: Zn has 4 Se at 2.46 Å [ZnSe₄ tetrahedron]. Ga1 has 4 Se at 2.42 Å [GaSe₄ tetrahedron]. Ga2 has 4 Se at 2.41 Å [GaSe₄ tetrahedron, angles 107 to 116°]. Se has 2 Ga at 2.41 and 2.42 Å and 1 Zn at 2.46 Å. The shortest Zn–Ga distance is 3.90 Å and Ga–Ga 3.90 Å.", "Formation energy: −0.813 eV per atom, from hcp Zn (space group P6_3/mmc), α-Ga (space group Cmce) and trigonal Se (space group P3_121).", "Magnetism: no moments.", "r²SCAN had relaxed the crystal to 24.21 Å³ per atom.", "Band gap (r²SCANh): 2.63 eV, direct, at Γ. On this structure r²SCAN's gap is 2.07 eV, and direct."]}, "run_times": {"this_calculation": ["r²SCAN single point, 4 runs (7 atoms): from 4 s (32 k-points) to 12 s (245 k-points) on 4 vCPUs (AMD EPYC), summing to 36 s.", "r²SCAN relaxation (7 atoms, 4×4×4 k-mesh, 4 steps): 11 s on 4 vCPUs (AMD EPYC).", "r²SCANh relaxation (7 atoms, 32 k-points, 4 steps): 32 s on 16 vCPUs (Intel Xeon).", "r²SCAN single point with band energies, 2 runs (7 atoms, 4×4×4 k-mesh): 5 s (bands at 28 k-points) and 13 s (bands at 80 k-points) on 4 vCPUs.", "r²SCANh single point with band energies (7 atoms, 4×4×4 k-mesh, bands at 2 k-points): 40 s on 16 vCPUs (Intel Xeon).", "Together these used 24 vCPU-minutes."]}}